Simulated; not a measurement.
{"formula": "TiTaB4", "space_group": "Immm", "property": "orbital make-up of the electronic states", "method": {"name": "r²SCAN, with Löwdin's projections of the states", "program": "our DFT code", "known_error": "In our tests on 61 crystals, our DFT code and VASP agreed within 0.05 eV on a centre and 1 point on a share nine times in ten, but another choice of orbitals often changes a share by 10 to 60% of itself, and typically moves a centre by 0.1 eV, or by 0.3 for an early metal's d and 0.7 for a metal's p."}, "notes": ["Our DFT code projects the states on free atoms' orbitals, made orthogonal by Löwdin's method, and our own script averages over energy, so counts and shares are approximate.", "A shell's centre is the mean energy of the middle 80% of its filled states, over all its element's atoms, and its marks are the means around their 10% and 90% points. Its count includes its share of the bonds, so a formally empty shell has one too.", "Energies are from the Fermi level, and states are counted down to −17 eV. A shell may have gaps between its marks, so its centre is a mean and needn't be a level. Weight in a distant band can pull a mark far out, and the centre too.", "Densities of states are of both spins, and are converged to about 5%, except beside narrow peaks and in dips. Those at the Fermi level are averaged over about 0.1 eV, so beside a steep edge they take in its tail.", "The rest of the states lies in shells that aren't named, such as most elements' outer s, or in no orbital, as between the atoms. Most metals' empty p shells aren't projected on, so their neighbours' counts and shares take in part of that weight.", "These states are calculated without spin–orbit coupling, which would split Ta 5d."], "structure": {"cell": {"a": 3.061, "b": 5.303, "c": 6.515}, "sites": [["Ti", "2a", 0, 0, 0], ["Ta", "2c", 0.5, 0.5, 0], ["B", "8l", 0, 0.3335, 0.2523]], "relaxed_in": "r²SCAN", "starting_structure": "a calculated one from the Alexandria database"}, "values": {"filled_shells": {"Ti 3d": {"electrons_per_atom": 2.9, "centre_eV": -3.66, "lower_mark_eV": -8.6, "upper_mark_eV": -0.6}, "Ta 5d": {"electrons_per_atom": 3.9, "centre_eV": -4.93, "lower_mark_eV": -10.4, "upper_mark_eV": -1.3}, "B 2p": {"electrons_per_atom": 2.5, "centre_eV": -6.22, "lower_mark_eV": -11.0, "upper_mark_eV": -3.4}}, "states_at_the_fermi_level_per_eV_per_atom": 0.23, "mean_states_per_eV_per_atom_in_ranges_from_the_fermi_level": {"−1.5 to 0 eV": 0.14, "−0.3 to 0 eV": 0.21, "0 to 0.3 eV": 0.25, "0 to 1.5 eV": 0.4}, "shares_at_the_fermi_level_percent": {"Ti 3d": 46, "Ta 5d": 32, "B 2p": 19, "the rest": 2}, "states_at_the_fermi_level_per_eV_per_atom_of_its_element": {"Ti 3d": 0.63, "Ta 5d": 0.44, "B 2p": 0.066}}, "ground_state": {"method": "r²SCAN", "program": "our DFT code", "energy_above_hull_meV_per_atom": 4, "magnetic_order": "none"}, "notes_on_the_results": {"notes": ["Within 1.5 eV of the Fermi level the density of states, per eV and atom and averaged over about 0.1 eV, is highest (0.52) at +1.40 eV. Within 1.5 eV of the Fermi level it is lowest (0.055) at −1.25 eV."]}, "run_times": {"this_property": ["Our DFT code, r²SCAN single point with density of states (6 atoms, 13×13×13 k-mesh, 25×25×25 k-mesh for the density of states): 18 s on 16 vCPUs (AMD EPYC)."]}}